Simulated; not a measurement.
{"formula": "ZrPtAuIn", "space_group": "F-43m", "property": "optical response and colour of a metal", "method": {"name": "r²SCAN", "program": "dft", "known_error": "In our tests on 21 metals, its reflectance near 633 nm missed the measured one by 4 percentage points in the median, but by 19 to 28 in copper, TiN and AuAl₂, and in an earlier test by 38 in VN."}, "notes": ["The spectrum is that of independent particles, without local fields or spin–orbit coupling. The free electrons' damping isn't calculated, but taken as 0.1 eV. The transitions between bands are smeared by 0.1 eV, and their lifetimes, which would smooth peaks and dips, are left out.", "A reflectance is a flat surface's at normal incidence, and the colour is that of its mirror reflection in daylight. They and ε are means over polarisations. The film is free-standing and has that mean ε, and the sunlight is AM1.5G. The sphere is far smaller than the wavelength, and a value for a range is a mean over photon energy. The dip is the lowest clear local minimum from 390 to 750 nm, and its place is only rough.", "r²SCAN puts the filled d bands of Au too high, so any transitions from them begin too low, in a true metal by some tenths of an eV.", "The lowest plasmon is taken as the first energy at which ε₁ rises through zero with an ε₂ under 2, or under 5 if that zero is sharp. The strongest peak of energy loss can lie far higher. Over 8 eV ε₁ often grazes zero, so the plasmon can be many eV wide, and another zero could have counted. Its energy hasn't been tested against measurement."], "values": {"unscreened_plasma_energy_of_free_electrons_eV": 5.26, "lowest_plasmon_eV": 12.74, "interband_onset_eV": null, "reflectance_percent": {"450 nm": 44, "550 nm": 47, "633 nm": 51, "650 nm": 52}, "permittivity_at_633_nm": {"ε1": -1.1, "ε2": 16}, "dip_in_reflectance": {"wavelength_nm": 410, "reflectance_percent": 41}, "interband_ε2": {"0.5 eV": 23, "0.75 eV": 33, "1 eV": 32, "1.25 eV": 25, "1.5 eV": 28, "2 eV": 15, "3 eV": 12, "5 eV": 13}, "plasmonic_quality_−ε1/ε2_at_633_nm": 0.07, "colour_CIELAB": {"L*": 75, "a*": 0, "b*": 4, "C*": 4}, "sunlight_absorbed_by_an_opaque_piece_percent": 43, "daylight_through_a_10_nm_film_percent": 29, "absorption_of_a_small_sphere_in_water_um2_per_um3": {"400 to 700 nm": 17, "700 to 1350 nm": 5.7}, "mean_interband_ε2_from_800_to_2500_nm": 29}, "structure": {"cell": {"a": 6.688}, "sites": [["Zr", "4a", 0, 0, 0], ["Pt", "4c", 0.25, 0.25, 0.25], ["Au", "4d", 0.75, 0.75, 0.75], ["In", "4b", 0.5, 0.5, 0.5]], "relaxed_in": "r²SCAN", "starting_structure": "a calculated one from the Alexandria database"}, "ground_state": {"method": "r²SCAN", "program": "dft", "energy_above_hull_meV_per_atom": 75, "magnetic_order": "none"}, "notes_on_the_results": {"notes": ["The mean ε₁ first rises through zero at 2.05 eV, but with an ε₂ of 15 that is too damped to count as a plasmon. The lowest zero that is sharp, or has little loss, is the plasmon at 12.74 eV.", "Up to 8 eV, the mean ε₂ of the transitions between bands has local peaks of 33 at 0.8 eV, 16 at 3.4 eV, 14 at 4.8 eV and 6.8 at 7.2 eV. It is already over 1 at 0.3 eV, the lowest energy that is looked at, so no onset is given. A clear window, in which it stays under 1 just above the plasmon, is looked for only where the plasmon lies under 5 eV.", "Between 0.5 and 5 eV, a small sphere of it in water absorbs with its most prominent peak at 3.88 eV, where its cross-section for each volume is 38 μm² per μm³ and ε is −0.24 + 9.8i. The sphere's plasmon needs ε₁ near −3.5 and a small ε₂."]}, "run_times": {"this_property": ["r²SCAN single point with independent-particle optics (4 atoms, 9×9×9 k-mesh, 65 bands, k·p interpolation between the k-points): 24 s on 4 vCPUs (AMD EPYC)."]}}